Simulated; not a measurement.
{"material": "W(110) on Al₂SiO₅(001) (andalusite structure)", "family": "metal films on oxides and halides", "design": {"metal": "W(110)", "substrate": "Al2SiO5(001)"}, "interface": "W(110) on Al₂SiO₅(001) (andalusite structure)", "metal_structure": "bcc", "model": "A clean film on a clean face, at 0 K. It is strained to a common cell with at least six of its atoms to a layer, and never to a smaller one or a multiple of that, even where the two lattices match, so it usually meets the face at many different sites. The work of adhesion is the work to part them, or twice the metal's surface energy if that is less. The contact angle follows from it by the Young–Dupré equation.", "method": "r²SCAN+rVV10 with PAW at 450 eV, in the DFT code. The learned potential PET-MAD searched for the face's reconstruction and the film's placing, and DFT relaxed the lowest that it found, with the ceramic's lower half held and the film's outer layers rigid. There is no dipole correction. Each material's crystal and surface energy, and an insulator's band edges, were calculated once beforehand, and aren't among this design's timed runs.", "check_against_measurements": {"summary": "The work of adhesion was compared with published wetting, mostly read at second hand (Harding 1970, Ogino 1973, Li 1992, Gladkikh 2015, and others). Nearly all is of liquid drops, whose works were divided by 0.78, the median ratio of the liquids' measured tensions to the calculated surface energies. On 46 pairs, changes were 0.73 J/m² off, against 0.84 for predicting none, but changes of substrate alone were no better than predicting none, and Fe, Co and Ni on silica came out about 1 J/m² too low. So the least change is supported only for a change of metal. A single contact angle, fitted to all pairs, does better, at 0.60. Pairs that reacted in the laboratory were left out, though some are allowed here, such as Ti on MgO. The angle was not scored, and the height and the barrier are unchecked. Three pairs that were found later, on Y₂O₃ and BaTiO₃, were missed by 0.4 to 0.6 J/m², and leave those figures nearly as they are. Only 16 of the listed crystals were compared, so the rest are unchecked, as are films of Sb, Bi and compounds.", "properties": {"work of adhesion": {"bar": "missed, with an error in a change of 0.73 J/m² where at most 0.45 was allowed, and 73% of signs right where 80% were needed", "least_change_taken_as_resolved": "0.8 J/m²"}}, "failed": {"a work of adhesion's change between two substrates": "an error in a change of 0.68 J/m², against a bar of 0.45 and 0.60 for predicting no change"}}, "work_of_adhesion_J_per_m2": 1.37, "work_to_part_J_per_m2": 1.37, "work_to_part_before_sides_relax_J_per_m2": 1.82, "work_to_part_by_PET_MAD_J_per_m2": 0.84, "given_back_as_sides_relax_J_per_m2": {"film": 0.07, "ceramic": 0.38}, "contact_angle_degrees": 131, "metal_surface_energy_J_per_m2": 3.91, "ceramic_surface_energy_mean_of_both_faces_J_per_m2": 1.87, "first_layer_above_highest_ceramic_atom_angstrom": 2.1, "first_layer_to_nearest_ceramic_atom": {"W–Al": {"least_angstrom": 2.69, "mean_angstrom": 3.58, "film_atoms": 9, "film_atoms_near_the_least": 2, "near_means_within_angstrom": 0.35}, "W–O": {"least_angstrom": 2.05, "mean_angstrom": 3.08, "film_atoms": 9, "film_atoms_near_the_least": 2, "near_means_within_angstrom": 0.35}, "W–Si": {"least_angstrom": 3.51, "mean_angstrom": 4.03, "film_atoms": 9, "film_atoms_near_the_least": 4, "near_means_within_angstrom": 0.35}}, "in_the_top_angstrom_of_a_cell_of_the_bare_face": "2 O and 1 Al", "area_angstrom2": 61.2, "film_principal_strains": [0.0032, -0.0407], "angle_as_laid_between_film_shortest_in_plane_bond_and_face_shortest_repeat_degrees": 18.7, "k_mesh": [3, 3, 1], "electron_barrier_with_HSE06_edges_eV": 3.67, "ceramic_HSE06_gap_on_its_mesh_eV": 6.85, "barrier_range_over_the_middle_atoms_eV": 0.52, "barrier_definition": "The bulk's HSE06 conduction edge, lined up on the electrostatic potential at the slab's middle atoms, less the slab's r²SCAN+rVV10 Fermi level. The range is the span of those atoms' line-ups. That span is between single sites of a thin, relaxed slab, and isn't the mean's error. In 173 test designs the innermost atoms alone moved the mean by at most about 0.25 eV.", "bulk_HSE06_and_r2SCAN_edges_seconds_on_16_CPUs": 148, "crystals": ["Al₂SiO₅ is indexed in Pnnm, with a = 7.768 Å, b = 7.879 Å, c = 5.551 Å, as DFT relaxed it. It started from the Crystallography Open Database's entry 2101671, which PET-MAD relaxed first."], "structure_relaxed_by_PET_MAD": {"cell_angstrom": [[7.768, 0.0, 0.0], [0.0, 7.879, 0.0], [0.0, 0.0, 30.798]], "elements": ["Al", "O", "O", "Al", "Al", "Si", "Si", "O", "O", "O", "O", "O", "O", "O", "O", "Al", "Al", "O", "O", "Al", "Al", "Si", "Si", "O", "O", "O", "O", "O", "O", "O", "O", "Al", "Al", "O", "O", "Al", "Al", "Si", "Si", "O", "O", "O", "O", "O", "O", "O", "O", "Al", "Al", "O", "O", "Al", "Al", "Si", "Si", "O", "O", "O", "O", "O", "O", "O", "O", "Al", "W", "W", "W", "W", "W", "W", "W", "W", "W", "W", "W", "W", "W", "W", "W", "W", "W", "W", "W", "W", "W", "W", "W", "W", "W", "W", "W", "W", "W", "W", "W", "W", "W", "W", "W", "W"], "positions_angstrom": [[3.882, 3.94, 5.781], [5.34, 4.949, 5.5], [2.424, 2.93, 5.5], [4.742, 1.068, 7.112], [3.022, 6.811, 7.112], [5.856, 5.852, 6.768], [1.908, 2.027, 6.769], [4.606, 2.804, 6.947], [3.159, 5.075, 6.948], [4.769, 7.152, 6.786], [2.995, 0.728, 6.786], [7.257, 6.596, 6.926], [0.507, 1.283, 6.926], [2.207, 2.88, 8.186], [5.558, 5.0, 8.186], [3.883, 3.939, 8.313], [7.766, 7.879, 8.181], [5.929, 0.99, 8.385], [1.835, 6.888, 8.385], [1.029, 2.822, 9.602], [6.737, 5.057, 9.601], [1.882, 5.896, 9.686], [5.884, 1.982, 9.685], [0.576, 1.08, 9.642], [7.191, 6.799, 9.642], [0.799, 4.712, 9.605], [6.967, 3.167, 9.603], [3.291, 5.039, 9.689], [4.476, 2.84, 9.689], [1.781, 6.835, 10.994], [5.987, 1.044, 10.994], [0.0, 0.0, 11.006], [3.884, 3.94, 11.097], [5.665, 4.984, 11.109], [2.103, 2.895, 11.109], [4.894, 1.101, 12.456], [2.873, 6.776, 12.457], [5.788, 5.898, 12.449], [1.979, 1.98, 12.448], [4.468, 2.863, 12.464], [3.298, 5.014, 12.466], [4.692, 7.091, 12.484], [3.074, 0.788, 12.49], [7.179, 6.782, 12.416], [0.589, 1.096, 12.417], [2.022, 2.934, 13.783], [5.742, 4.951, 13.789], [3.878, 3.936, 13.893], [7.768, -0.002, 13.785], [6.067, 1.076, 13.866], [1.7, 6.8, 13.867], [0.931, 2.861, 15.214], [6.819, 5.026, 15.234], [2.002, 5.902, 15.207], [5.76, 1.972, 15.206], [0.672, 1.113, 15.152], [7.098, 6.772, 15.154], [0.877, 4.691, 15.354], [6.879, 3.189, 15.354], [3.409, 5.182, 15.184], [4.348, 2.684, 15.178], [1.658, 6.908, 16.46], [6.114, 0.969, 16.459], [7.772, 0.003, 16.358], [9.098, 6.968, 18.496], [6.492, 6.124, 18.599], [11.679, 5.239, 18.571], [9.027, 9.624, 18.609], [6.419, 8.78, 18.492], [11.642, 7.875, 18.656], [9.052, 4.313, 18.563], [6.466, 11.434, 18.561], [11.612, 10.508, 18.575], [10.346, 6.112, 20.794], [7.767, 5.257, 20.785], [5.167, 4.373, 20.776], [10.336, 8.738, 20.797], [7.756, 7.875, 20.823], [5.177, 7.012, 20.795], [10.347, 11.377, 20.778], [7.745, 10.493, 20.786], [5.167, 9.638, 20.793], [9.05, 6.998, 23.062], [6.461, 6.122, 23.062], [11.639, 5.247, 23.062], [9.05, 9.624, 23.062], [6.461, 8.748, 23.062], [11.639, 7.873, 23.062], [9.05, 4.371, 23.062], [6.461, 11.375, 23.062], [11.639, 10.499, 23.062], [10.345, 6.122, 25.298], [7.755, 5.247, 25.298], [5.166, 4.371, 25.298], [10.345, 8.748, 25.298], [7.755, 7.873, 25.298], [5.166, 6.998, 25.298], [10.345, 11.375, 25.298], [7.755, 10.499, 25.298], [5.166, 9.624, 25.298]]}, "structure_relaxed_by_DFT": {"cell_angstrom": [[7.768, 0.0, 0.0], [0.0, 7.879, 0.0], [0.0, 0.0, 30.798]], "elements": ["Al", "O", "O", "Al", "Al", "Si", "Si", "O", "O", "O", "O", "O", "O", "O", "O", "Al", "Al", "O", "O", "Al", "Al", "Si", "Si", "O", "O", "O", "O", "O", "O", "O", "O", "Al", "Al", "O", "O", "Al", "Al", "Si", "Si", "O", "O", "O", "O", "O", "O", "O", "O", "Al", "Al", "O", "O", "Al", "Al", "Si", "Si", "O", "O", "O", "O", "O", "O", "O", "O", "Al", "W", "W", "W", "W", "W", "W", "W", "W", "W", "W", "W", "W", "W", "W", "W", "W", "W", "W", "W", "W", "W", "W", "W", "W", "W", "W", "W", "W", "W", "W", "W", "W", "W", "W", "W", "W"], "positions_angstrom": [[3.882, 3.94, 5.781], [5.34, 4.949, 5.5], [2.424, 2.93, 5.5], [4.742, 1.068, 7.112], [3.022, 6.811, 7.112], [5.856, 5.852, 6.768], [1.908, 2.027, 6.769], [4.606, 2.804, 6.947], [3.159, 5.075, 6.948], [4.769, 7.152, 6.786], [2.995, 0.728, 6.786], [7.257, 6.596, 6.926], [0.507, 1.283, 6.926], [2.207, 2.88, 8.186], [5.558, 5.0, 8.186], [3.883, 3.939, 8.313], [7.766, 7.879, 8.181], [5.929, 0.99, 8.385], [1.835, 6.888, 8.385], [1.029, 2.822, 9.602], [6.737, 5.057, 9.601], [1.882, 5.896, 9.686], [5.884, 1.982, 9.685], [0.576, 1.08, 9.642], [7.191, 6.799, 9.642], [0.799, 4.712, 9.605], [6.967, 3.167, 9.603], [3.291, 5.039, 9.689], [4.476, 2.84, 9.689], [1.781, 6.835, 10.994], [5.987, 1.044, 10.994], [0.0, 0.0, 11.006], [3.884, 3.94, 11.097], [5.665, 4.984, 11.109], [2.103, 2.895, 11.109], [4.893, 1.106, 12.456], [2.875, 6.774, 12.454], [5.79, 5.901, 12.447], [1.978, 1.979, 12.447], [4.466, 2.862, 12.457], [3.304, 5.018, 12.457], [4.69, 7.093, 12.486], [3.077, 0.786, 12.486], [7.179, 6.783, 12.411], [0.588, 1.098, 12.41], [2.028, 2.937, 13.778], [5.742, 4.946, 13.78], [3.885, 3.941, 13.884], [7.768, 0.002, 13.784], [6.065, 1.074, 13.857], [1.703, 6.806, 13.855], [0.944, 2.855, 15.212], [6.824, 5.031, 15.217], [2.005, 5.906, 15.191], [5.765, 1.978, 15.192], [0.664, 1.111, 15.137], [7.105, 6.775, 15.14], [0.882, 4.695, 15.347], [6.889, 3.189, 15.346], [3.418, 5.197, 15.161], [4.352, 2.686, 15.162], [1.65, 6.907, 16.45], [6.125, 0.98, 16.453], [7.772, 0.004, 16.36], [9.136, 6.957, 18.479], [6.497, 6.135, 18.594], [11.69, 5.246, 18.572], [9.036, 9.628, 18.595], [6.397, 8.804, 18.48], [11.651, 7.882, 18.63], [9.062, 4.329, 18.526], [6.466, 11.433, 18.528], [11.608, 10.518, 18.571], [10.359, 6.122, 20.782], [7.78, 5.264, 20.754], [5.173, 4.384, 20.77], [10.343, 8.745, 20.785], [7.766, 7.882, 20.79], [5.188, 7.018, 20.786], [10.356, 11.379, 20.77], [7.751, 10.5, 20.754], [5.17, 9.641, 20.782], [9.059, 7.006, 23.048], [6.47, 6.131, 23.048], [11.649, 5.256, 23.048], [9.059, 9.633, 23.048], [6.47, 8.757, 23.048], [11.649, 7.882, 23.048], [9.059, 4.38, 23.048], [6.47, 11.384, 23.048], [11.649, 10.508, 23.048], [10.354, 6.131, 25.284], [7.765, 5.256, 25.284], [5.175, 4.38, 25.284], [10.354, 8.757, 25.284], [7.765, 7.882, 25.284], [5.175, 7.006, 25.284], [10.354, 11.384, 25.284], [7.765, 10.508, 25.284], [5.175, 9.633, 25.284]]}, "run_times": ["search of a film's placings with PET-MAD (100 atoms): 62 s on 16 vCPUs (AMD EPYC).", "r²SCAN+rVV10 relaxation of a slab, 5 runs (36 to 100 atoms): 18 to 172 s each on 16 vCPUs (AMD EPYC, Intel Xeon).", "r²SCAN+rVV10 levels of a slab (100 atoms): 72 s on 16 vCPUs (AMD EPYC)."]}